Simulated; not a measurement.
{"molecule": "C2F3I", "what": "The cross section and rate for the ionisation of trifluoroiodoethylene by electrons, with its polarisability, in the gas", "formula": "C2F3I", "smiles": "FC(F)=C(F)I", "about": "Each species is calculated as one molecule in vacuum, in its lowest form found. Molecules are chosen to fill series, and some have never been made.", "series": ["The ions of the trifluorovinyl compounds C2F3X, in the gas"], "method": {"structure": "The lowest form found of the neutral, a singlet, from starts that the learned potential OrbMol-v2 proposed. It was relaxed in ωB97X-D3(BJ), in PySCF.", "cross_section": "The binary-encounter-Bethe (BEB) model of Kim and Rudd (Phys. Rev. A 50, 3954), a formula with no fitted constant, on the binding and kinetic energies of Hartree–Fock orbitals from PySCF 2.15.1. Those are in def2-TZVP. The level with the largest share (93%) of the orbital that ωB97X-D3(BJ)'s ion lacks is moved to ωB97M-V's vertical ionisation energy, as is any that lies above that, and the others keep Hartree–Fock's energies, which are often too deep. The rates depend strongly on those levels, so they're rougher than the peak. It's the total over all the ions that a collision gives, but leaves out excitation followed by autoionisation. Orbitals of like energies are listed together. Atoms beyond Ne have that basis uncontracted, and SBKJC core potentials, after Huo and Kim (Chem. Phys. Lett. 319, 576). Ionisation from those cores is left out.", "on_G₀W₀'s_levels": "The same sum, on ωB97X-D3(BJ)'s orbitals in that basis, with their binding energies from PySCF's G₀W₀ (density-fitted, by analytic continuation), and with no level moved. Each estimates a band of the photoelectron spectrum, without spin–orbit coupling, though beyond about 20 eV a real band often breaks up into satellites. Levels that DFT puts deeper than 40 eV only keep DFT's energies, and are marked so. A level's make-up is Löwdin's, in the free atoms' orbitals.", "dipole_and_polarisability": "ωB97M-V without its VV10 term, in PySCF, with all electrons in x2c-TZVPPall and diffuse functions. The polarisability is the electronic part alone, from the dipole in small static fields."}, "checks_against_measurements": ["On 13 measured peak cross sections of main-group molecules (etchants, CO2 and halides of Si, Ga, Ge and Sn), BEB on Hartree–Fock's levels is off by a mean of 1.54 Å² (20.6%), and it misses the limits that were set beforehand (20% in values, 50% in their differences, and 85% of those with the right sign). Its mean signed error is -9.8%, and its largest is 3.71 Å². Its differences between related molecules are 38% off, and 10 of the 11 that are clearly not zero have the right sign. On those 13, BEB on G₀W₀'s levels is off by 22.7%, and misses the limits too. On 7 more (alcohols, oxides of nitrogen and C2H2), which are too few to judge, the two are off by 12.5% and 20.6%, or 16.1% and 19.5% with a rough value for SiMe4.", "The rates, and the cross sections away from the peak, aren't checked.", "On 240 measured photoelectron bands up to 20 eV, of 50 small closed-shell molecules with no metal (matched in order), G₀W₀ is off by a mean of 0.24 eV (1.6%) and at most 1.0 eV, which passes the limit of 3% that was set beforehand. On 58 measured first bands of closed shells, many with heavy atoms, G₀W₀ is off by a mean of 0.15 eV (1.3%) and at most 0.5 eV, which passes the limit of 3% that was set beforehand. Radicals' aren't checked.", "On 16 measured polarisabilities (of hydrides, halides, three metallocenes and OsO4), ωB97M-V is off by a mean of 0.31 Å³ (3.6%), which passes the limit of 6% that was set beforehand, as do its trends. It had no case like this one, so this counts as unchecked."], "vertical_ionisation_energy_eV": {"ωB97M-V": 9.47, "PBE0-D3(BJ)": 9.34, "r²SCAN-D4": 9.15, "B2GP-PLYP-D3(BJ)": 9.45, "CCSD(T)": 9.63}, "Hartree–Fock_orbitals_[binding_eV,kinetic_eV,electrons]": [[9.9, 30.6, 2, "moved to the ionisation energy"], [11.0, 15.1, 2], [12.4, 34.6, 2], [14.7, 39.8, 2], [18.6, 91.1, 2], [19.0, 79.7, 2], [19.6, 83.7, 6], [21.7, 71.4, 4], [22.5, 76.0, 2], [24.1, 64.0, 2], [26.0, 34.8, 2], [30.1, 55.2, 2], [45.2, 103.0, 4], [46.9, 95.7, 2], [310.7, 436.1, 4], [717.3, 1013.4, 6]], "BEB_cross_section_Å²": {"10 eV": 0.0798, "12 eV": 0.552, "15 eV": 1.63, "20 eV": 3.31, "30 eV": 6.23, "50 eV": 9.07, "70 eV": 9.94, "100 eV": 10.0, "200 eV": 8.44, "500 eV": 5.24, "1000 eV": 3.26}, "its_peak": {"eV": 86, "Å²": 10.1}, "BEB_rate_coefficient_for_Maxwellian_electrons_m³_per_s": {"kT = 2 eV": {"value": 2.8e-16, "with_the_methods'_highest_and_lowest_ionisation_energies": [2.6e-16, 3.2e-16]}, "kT = 3 eV": {"value": 2.1e-15, "with_the_methods'_highest_and_lowest_ionisation_energies": [2e-15, 2.3e-15]}, "kT = 5 eV": {"value": 1.3e-14, "with_the_methods'_highest_and_lowest_ionisation_energies": [1.3e-14, 1.4e-14]}, "kT = 10 eV": {"value": 6.5e-14, "with_the_methods'_highest_and_lowest_ionisation_energies": [6.4e-14, 6.7e-14]}}, "on_G₀W₀'s_levels": {"G₀W₀_levels_[binding_eV,kinetic_eV,electrons,make-up]": [[9.6, 39.5, 2, "47% I 5p, 34% C 2p"], [10.7, 16.5, 2, "96% I 5p"], [11.6, 35.7, 2, "50% I 5p, 28% C 2p"], [13.7, 52.8, 2, "38% F 2p, 34% I 5p"], [16.1, 93.0, 2, "97% F 2p"], [16.8, 87.1, 4, "94% F 2p"], [17.1, 68.2, 2, "68% F 2p"], [17.1, 78.4, 2, "86% F 2p"], [18.8, 64.4, 2, "66% F 2p, 32% C 2p"], [19.7, 73.7, 2, "68% F 2p"], [20.4, 77.5, 2, "72% F 2p"], [21.7, 74.5, 2, "61% F 2p"], [22.9, 29.9, 2, "56% I 5s, 22% C 2p"], [26.0, 52.6, 2, "42% C 2s, 24% C 2p"], [39.0, 103.1, 4, "79% F 2s"], [40.3, 94.6, 2, "72% F 2s"], [284.1, 435.6, 4, "99% C 1s", "DFT's"], [675.4, 1012.8, 6, "100% F 1s", "DFT's"]], "BEB_cross_section_Å²": {"10 eV": 0.0459, "12 eV": 0.544, "15 eV": 1.68, "20 eV": 3.64, "30 eV": 7.06, "50 eV": 10.2, "70 eV": 11.2, "100 eV": 11.2, "200 eV": 9.45, "500 eV": 5.85, "1000 eV": 3.63}, "its_peak": {"eV": 86, "Å²": 11.3}, "BEB_rate_coefficient_for_Maxwellian_electrons_m³_per_s": {"kT = 2 eV": 2.8e-16, "kT = 3 eV": 2.2e-15, "kT = 5 eV": 1.4e-14, "kT = 10 eV": 7.2e-14}, "agreement": "Its first level, at 9.63 eV, is 1% above ωB97M-V's vertical ionisation energy without its spin–orbit shift. Its peak is 12% above that on Hartree–Fock's levels, and its rate at kT = 3 eV is 4% above theirs."}, "in_ωB97M-V": {"dipole_moment_D": 0.95, "mean_polarisability_Å³": 9.09}, "atoms_in_ωB97X-D3(BJ)_Å": "F 0.000 0.000 0.000; C 0.359 1.162 -0.502; F -0.656 1.796 -1.048; C 1.594 1.635 -0.462; F 2.558 0.910 0.118; I 2.161 3.445 -1.247", "run_times": ["ωB97X-D3(BJ) relaxations of a neutral species, with its vibrations, and its single points in four functionals and with spin–orbit coupling, and its ions at that structure, its Hartree–Fock orbitals and its dipole in small fields, in PySCF (6 atoms): 477 s on 4 vCPUs (AMD EPYC).", "ωB97X-D3(BJ) single points of a neutral and its cation, with the neutral's Hartree–Fock orbitals and G0W0 levels, in PySCF (6 atoms): 42 s on 4 vCPUs (AMD EPYC)."]}